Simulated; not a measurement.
{"formula": "Ba3PdAs4", "space_group": "Immm", "property": "relaxed structure and formation energy", "method": {"name": "r²SCAN+rVV10", "program": "dft"}, "notes": ["A learned potential took the relaxation's first steps, and DFT finished it. No distortion of lower symmetry was looked for, except any that an order of spins or orbitals brings, so the crystal may be unstable against one.", "The hull is built from a list of measured and predicted phases of these elements, in the same method. Most of those were relaxed by a learned potential and then loosely by DFT, which in a few left the potential's cell as it was.", "In our tests the cohesive energies of 22 transition metals missed by 0.4 eV per atom on average, and a compound carries its elements' errors in proportion.", "A label such as Ba1 counts that element's sites, in the structure's order.", "The formation energy is relative to bcc Ba, fcc Pd (ferromagnetic in r²SCAN+rVV10, unlike the real metal; the moments lower that metal by about 10 meV per Pd atom) and grey As.", "Our list of phases has no other structure of this formula, so none was compared."], "caution": "Some of these results are doubtful; see the notes after them.", "values": {"formation_energy_eV_per_atom": -1.071, "energy_above_hull_meV_per_atom": 67, "cohesive_energy_eV_per_atom": 3.99, "band_gap_eV": 0.0, "states_at_fermi_level_per_eV_per_atom": 0.22, "unenhanced_sommerfeld_coefficient_mJ_per_K2_per_mol_of_atoms": 0.52, "density_g_per_cm3": 5.63, "volume_Å3_per_atom": 30.14, "magnetic_order": "none", "dimensions_of_bonding": 3, "is_polar": false, "nearest_neighbours_Å": {"As–As": 2.51, "Pd–As": 2.51, "Ba–As": 3.28}, "neighbours": {"Ba1": "8 As at 3.41 Å", "Ba2": "6 As (4 at 3.28 and 2 at 3.36 Å)", "Pd": "4 As at 2.51 Å [PdAs₄ square, angles 82 to 98°]", "As": "1 As at 2.51 Å, 1 Pd at 2.51 Å (As–As–Pd 131°) and 5 Ba (2 at 3.28, 1 at 3.36 and 2 at 3.41 Å)"}, "shortest_distances_of_other_pairs_Å": {"Ba–Pd": 3.87}, "lowest_mixture_of_other_formulas": [{"formula": "Ba3Pd2As4", "space_group": "C2/m", "share_of_atoms": 0.562, "formation_energy_eV_per_atom": -1.08, "structure_is_from": "Alexandria"}, {"formula": "Ba3As4", "space_group": "Fdd2", "share_of_atoms": 0.438, "formation_energy_eV_per_atom": -1.213, "structure_is_by_analogy": true}], "energy_above_that_mixture_meV_per_atom": 67}, "structure": {"cell": {"a": 5.094, "b": 5.82, "c": 16.267}, "sites": [["Ba", "2a", 0, 0, 0], ["Ba", "4j", 0.5, 0, 0.3076], ["Pd", "2c", 0.5, 0.5, 0], ["As", "8l", 0, 0.2846, 0.3839]], "relaxed_in": "r²SCAN+rVV10", "before_relaxation": {"source": "a calculated one from the Alexandria database", "space_group": "Immm", "cell": {"a": 5.142, "b": 5.897, "c": 16.505}, "sites": [["Ba", "2a", 0, 0, 0], ["Ba", "4j", 0.5, 0, 0.3084], ["Pd", "2c", 0.5, 0.5, 0], ["As", "8l", 0, 0.2833, 0.3837]]}}, "notes_on_the_results": {"notes": ["The states at the Fermi level are averaged over about 0.1 eV. Its bands overlap so little that this average may be what gives it most of them, so they and the Sommerfeld coefficient are only rough.", "Through its 8 As, Ba1 shares faces with 2 Ba, edges with 8 Ba and 4 Pd, and corners with 8 Ba. Through its 6 As, Ba2 shares edges with 10 Ba and 2 Pd, and corners with 4 Ba (Ba–As–Ba 167°) and 2 Pd. Through its 4 As, Pd shares edges with 8 Ba, and corners with 4 Ba.", "No lower state came from starting with parallel or opposed spins.", "It has no gap, as the valence and conduction bands overlap, by at least 0.17 eV."], "on_the_method": {"known_error": "On compounds with a large volume per atom in our tests, it missed measured formation enthalpies by 0.06 eV per atom and volumes by 1.7% on average. Its competing phases and elements may have used any of our builds. Put on one zero, their energies agreed within 0.13 meV per atom in nine of ten, but about one magnetic run in fifty ended in another state."}}, "run_times": {"relaxation_and_ground_state": ["The learned potential PET-MAD, first guess at the structure, which DFT may not use (8 atoms): 10 s on 4 vCPUs (AMD EPYC).", "r²SCAN+rVV10 single point, 6 runs (8 atoms): from 11 s (36 k-points, spin-polarised) to 18 s (144 k-points, spin-polarised, light settings) on 4 vCPUs (AMD EPYC), summing to 82 s.", "r²SCAN+rVV10 single point, 5 runs: from 7 s (8 atoms, 392 k-points) to 15 s (16 atoms, 120 k-points, spin-polarised, light settings) on 16 vCPUs (AMD EPYC), summing to 54 s.", "r²SCAN+rVV10 relaxation (8 atoms, 200 k-points, 5 steps): 11 s on 16 vCPUs (AMD EPYC).", "r²SCAN+rVV10 single point with band energies, 2 runs (8 atoms, 200 k-points): 14 s (bands at 505 k-points) and 25 s (bands at 184 k-points) on 16 vCPUs.", "r²SCAN+rVV10 single point with band energies, 2 runs (8 atoms, 200 k-points): 16 s (bands at 15 k-points) and 17 s (bands at 27 k-points) on 4 vCPUs (AMD EPYC).", "Together these used 36 vCPU-minutes."]}}